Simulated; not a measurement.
{"formula": "CePt5", "space_group": "P6/mmm", "property": "relaxed structure and formation energy", "method": {"name": "r²SCAN", "program": "our DFT code", "known_error": "On alloys and other crystals with few anions or none in our tests, it missed measured formation enthalpies by 0.05 eV per atom and volumes by 1.5% on average."}, "notes": ["A learned potential took the relaxation's first steps, and DFT finished it. No distortion of lower symmetry was looked for, except any that an order of spins or orbitals brings, so the crystal may be unstable against one.", "The values with spin–orbit coupling rest on a further run, with no atom moved and the spins started along c. All the others leave it out. In our tests on six compounds, our DFT code and VASP differed by 0.01 eV per atom on average in the coupling's effect on the formation energy.", "The hull is built from a list of measured and predicted phases of these elements, in the same method. Most of those were relaxed by a learned potential and then loosely by DFT, which in a few left the potential's cell as it was.", "In our tests the cohesive energies of 22 transition metals missed by 0.4 eV per atom on average, and a compound carries its elements' errors in proportion.", "The states at the Fermi level are averaged over about 0.1 eV.", "A label such as Pt1 counts that element's sites, in the structure's order.", "The formation energy is relative to fcc Ce and fcc Pt.", "r²SCAN leaves the 4f electron of trivalent Ce at the Fermi level, which can make an insulator a metal. A partly filled 4f shell has several states in r²SCAN, and a calculation can end in one that is up to 0.1 eV per atom above the lowest.", "r²SCAN can give a metal moments that are too large, or that the real one lacks, and can choose the wrong order.", "The moment on Ce is the spin alone, without the orbital moment, which opposes the spin and is usually larger."], "caution": "Some of these results are doubtful; see the notes after them.", "structure": {"cell": {"a": 5.383, "c": 4.409}, "sites": [["Ce", "1a", 0, 0, 0], ["Pt", "2c", "1/3", "2/3", 0], ["Pt", "3g", 0.5, 0, 0.5]], "relaxed_in": "r²SCAN", "before_relaxation": {"source": "a measured one from the Crystallography Open Database", "space_group": "P6/mmm", "cell": {"a": 5.365, "c": 4.379}, "sites": [["Ce", "1a", 0, 0, 0], ["Pt", "2c", "1/3", "2/3", 0], ["Pt", "3g", 0.5, 0, 0.5]]}}, "values": {"formation_energy_eV_per_atom": -0.792, "energy_above_hull_meV_per_atom": 0, "cohesive_energy_eV_per_atom": 6.19, "band_gap_eV": 0.0, "states_at_fermi_level_per_eV_per_atom": 0.97, "unenhanced_sommerfeld_coefficient_mJ_per_K2_per_mol_of_atoms": 2.29, "density_g_per_cm3": 16.74, "volume_Å3_per_atom": 18.44, "magnetic_order": "antiferromagnetic", "kind_of_order_is_decided_in_this_method": true, "net_moment_μB_per_formula_unit": 0.0, "formation_energy_with_spin_orbit_eV_per_atom": -0.769, "band_gap_with_spin_orbit_eV": 0.0, "states_at_fermi_level_with_spin_orbit_per_eV_per_atom": 0.93, "dimensions_of_bonding": 3, "is_polar": false, "nearest_neighbours_Å": {"Pt–Pt": 2.69, "Ce–Pt": 3.11}, "neighbours": {"Ce": "18 Pt (6 at 3.11 and 12 at 3.48 Å)", "Pt1": "9 Pt (6 at 2.70 and 3 at 3.11 Å) and 3 Ce at 3.11 Å", "Pt2": "8 Pt (4 at 2.69 and 4 at 2.70 Å) and 4 Ce at 3.48 Å [icosahedron]"}, "lowest_mixture_of_other_formulas": [{"formula": "Ce2Pt7", "space_group": "P6_3/mmc", "share_of_atoms": 0.525, "formation_energy_eV_per_atom": -0.928, "structure_is_by_analogy": true}, {"formula": "Ce2Pt17", "space_group": "R-3m", "share_of_atoms": 0.475, "formation_energy_eV_per_atom": -0.449, "structure_is_from": "Alexandria"}], "energy_above_that_mixture_meV_per_atom": -92}, "measured": ["Measured at an unlisted temperature: a = 5.365 Å and c = 4.379 Å (Adroja et al., Solid State Communications 71, 649, 1989; COD 1523961). The relaxed volume is 1.4% larger.", "The measured magnetic order is antiferromagnetic (quoted by Kemmer et al., Physical Review B, 2014).", "A real order can be non-collinear, or repeat over a longer distance than any of the few arrangements that are calculated.", "Measured: Sommerfeld coefficient 8.33 mJ/(K²·mol of atoms) (approximate, low-temperature value, magnetically ordered state, specific heat).", "Measured: band gap 0 eV (a metal, no gap).", "Measured: volume 18.19 Å³/atom (diffraction)."], "notes_on_the_results": {"notes": ["Learned potentials relaxed some other structures of this formula and put them higher, and DFT didn't calculate them, so one may still be lower. The nearest is in space group F-43m, and is estimated to lie about 55 meV per atom higher.", "The relaxed crystal is itself among the listed phases, one from the Materials Project, and the Materials Project or the COD lists a sample in its space group."]}, "run_times": {"relaxation_and_ground_state": ["Our DFT code, r²SCAN single point, 7 runs: from 11 s (6 atoms, 5×5×5 k-mesh, spin-polarised) to 1.8 min (6 atoms, 891 k-points, spin-polarised) on 4 vCPUs (AMD EPYC), summing to 6.7 min.", "Our DFT code, r²SCAN single point, 5 runs (12 atoms, spin-polarised): from 96 s to 4.8 min (both of those: 288 k-points, light settings) on 16 vCPUs (AMD EPYC), summing to 15 min.", "Our DFT code, r²SCAN relaxation, 3 runs (spin-polarised): from 46 s (6 atoms, 891 k-points, 4 steps) to 81 s (12 atoms, 180 k-points, 6 steps) on 16 vCPUs (AMD EPYC), summing to 3.0 min.", "Our DFT code, r²SCAN single point with band energies, 2 runs (12 atoms, 392 k-points, bands at 195 k-points, spin-polarised): 2.9 to 3.9 min each on 16 vCPUs (AMD EPYC).", "Our DFT code, r²SCAN single point with density of states (12 atoms, 108 k-points, 864-point k-mesh for the density of states, spin-polarised): 35 s on 16 vCPUs (AMD EPYC).", "Our DFT code, r²SCAN+SOC single point with density of states (12 atoms, 108 k-points, 864-point k-mesh for the density of states): 22 min on 16 vCPUs (AMD EPYC).", "Together these used 13 vCPU-hours."]}}